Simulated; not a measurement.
{"formula": "NaCoH2BP2O9", "space_group": "P2_1/c", "property": "electric field gradients and quadrupole couplings", "method": {"name": "r²SCAN+U (U = 2.3 eV on Co)", "program": "dft", "known_error": "In our tests on 74 crystals, none a known magnet or with a U, 83 quadrupole couplings lay typically 10% from the measured ones, but small ones can be far off, and in four salts with nearly degenerate d orbitals Fe's Mössbauer splittings were mostly 1.6 to 3 times too large."}, "notes": ["The gradients are for atoms at rest. Vzz is the tensor's principal value of largest size. A coupling is the size of eQVzz/h, for the isotope's tabulated quadrupole moment Q (Stone, IAEA, INDC(NDS)-0833, 2021). A site's number counts its element's sites in the structure's order.", "The gradients are those of the magnetic state, whose order, uneven filling of the orbitals or slight distortion can give a site a gradient or an asymmetry that the structure's symmetry forbids. Where it makes a site's atoms differ, the largest is given. An NQR line leaves out the hyperfine field of that order, which would split it.", "Our tests had no ²H. Where water or a CH₃, NH₃ or NH₄ group turns, a measured coupling is an average, and can be far smaller.", "The remaining notes are on the crystal's structure and ground state.", "In our tests on oxides, the gap in r²SCAN with a U missed measured ones by 0.5 eV on average, and was about as often too wide as too narrow.", "r²SCAN+U can choose the wrong magnetic order, or give one to a crystal that really has none."], "caution": "Some of these results are doubtful; see the notes after them.", "values": {"sites": {"Na": {"Vzz_1e21_V_per_m2": 0.87, "asymmetry": 0.49, "isotope": "23Na", "quadrupole_coupling_size_MHz": 2.18, "highest_NQR_line_MHz": 1.13}, "Co": {"Vzz_1e21_V_per_m2": 8.9, "asymmetry": 0.69, "isotope": "59Co", "quadrupole_coupling_size_MHz": 90.4, "highest_NQR_line_MHz": 18.4}, "H1": {"Vzz_1e21_V_per_m2": 2.43, "asymmetry": 0.15, "isotope": "2H", "quadrupole_coupling_size_MHz": 0.168, "highest_NQR_line_MHz": 0.132}, "H2": {"Vzz_1e21_V_per_m2": 3.77, "asymmetry": 0.1, "isotope": "2H", "quadrupole_coupling_size_MHz": 0.261, "highest_NQR_line_MHz": 0.202}, "B": {"Vzz_1e21_V_per_m2": 0.37, "asymmetry": 0.97, "Vzz_axis": "at 87° to its shortest bond (to O)", "isotope": "11B", "quadrupole_coupling_size_MHz": 0.359, "highest_NQR_line_MHz": 0.206}, "P1": {"Vzz_1e21_V_per_m2": -3.61, "asymmetry": 0.68}, "P2": {"Vzz_1e21_V_per_m2": -3.91, "asymmetry": 0.91}, "O1": {"Vzz_1e21_V_per_m2": 11.1, "asymmetry": 0.67, "isotope": "17O", "quadrupole_coupling_size_MHz": 6.89, "highest_NQR_line_MHz": 1.92}, "O2": {"Vzz_1e21_V_per_m2": 8.88, "asymmetry": 0.24, "isotope": "17O", "quadrupole_coupling_size_MHz": 5.5, "highest_NQR_line_MHz": 1.63}, "O3": {"Vzz_1e21_V_per_m2": 11.3, "asymmetry": 0.81, "isotope": "17O", "quadrupole_coupling_size_MHz": 7.01, "highest_NQR_line_MHz": 1.92}, "O4": {"Vzz_1e21_V_per_m2": 9.07, "asymmetry": 0.54, "isotope": "17O", "quadrupole_coupling_size_MHz": 5.62, "highest_NQR_line_MHz": 1.6}, "O5": {"Vzz_1e21_V_per_m2": 11.5, "asymmetry": 0.61, "isotope": "17O", "quadrupole_coupling_size_MHz": 7.11, "highest_NQR_line_MHz": 2.0}, "O6": {"Vzz_1e21_V_per_m2": 12.3, "asymmetry": 0.37, "isotope": "17O", "quadrupole_coupling_size_MHz": 7.6, "highest_NQR_line_MHz": 2.22}, "O7": {"Vzz_1e21_V_per_m2": 9.28, "asymmetry": 0.14, "isotope": "17O", "quadrupole_coupling_size_MHz": 5.74, "highest_NQR_line_MHz": 1.72}, "O8": {"Vzz_1e21_V_per_m2": -12.1, "asymmetry": 0.98, "isotope": "17O", "quadrupole_coupling_size_MHz": 7.47, "highest_NQR_line_MHz": 1.98}, "O9": {"Vzz_1e21_V_per_m2": 8.01, "asymmetry": 0.35, "isotope": "17O", "quadrupole_coupling_size_MHz": 4.96, "highest_NQR_line_MHz": 1.45}}}, "structure": {"cell": {"a": 6.52, "b": 11.348, "c": 9.622, "beta": 107.44}, "sites": [["Na", "4e", 0.0722, 0.187, 0.0527], ["Co", "4e", 0.3815, 0.0758, 0.5992], ["H", "4e", 0.2597, 0.6718, 0.709], ["H", "4e", 0.423, 0.6391, 0.2271], ["B", "4e", 0.2681, 0.5468, 0.3488], ["P", "4e", 0.077, 0.5627, 0.8166], ["P", "4e", 0.4684, 0.1733, 0.9332], ["O", "4e", 0.0324, 0.5481, 0.2748], ["O", "4e", 0.0702, 0.1143, 0.605], ["O", "4e", 0.1046, 0.6557, 0.7014], ["O", "4e", 0.301, 0.5301, 0.9123], ["O", "4e", 0.3065, 0.6441, 0.4541], ["O", "4e", 0.3177, 0.066, 0.9285], ["O", "4e", 0.3642, 0.2248, 0.4835], ["O", "4e", 0.3951, 0.5579, 0.2486], ["O", "4e", 0.4926, 0.6934, 0.7137]], "relaxed_in": "r²SCAN+U (U = 2.3 eV on Co)", "starting_structure": "a calculated one from the Materials Project"}, "ground_state": {"method": "r²SCAN+U", "program": "dft", "energy_above_hull_meV_per_atom": 0, "magnetic_order": "ferromagnetic", "kind_of_order_is_decided_in_this_method": false}, "notes_on_the_results": {"notes": ["By Löwdin's projections, B's p orbital along the axis of Vzz holds 0.57 electrons, and the two across it 0.58 each on average. These counts move charge from anions to cations, so they compare only between sites with like neighbours, and to about 0.03 electron. In our tests an imbalance of under 0.2 electron followed the gradient poorly.", "Where the asymmetry is near 1, Vzz's sign and axis say little.", "The remaining notes are on the crystal's structure and ground state.", "The magnetic order is undecided, since the lowest states are too close to rank with confidence.", "The electrons with a U may settle in several states, and this is the lowest that a search found in this cell."]}, "run_times": {"this_property": ["r²SCAN+U single point with electric field gradients (64 atoms, 72 k-points, spin-polarised): 2.5 min on 16 vCPUs (AMD EPYC).", "r²SCAN+U single point (64 atoms, 72 k-points, spin-polarised): 3.1 min on 16 vCPUs (AMD EPYC).", "Together these used 89 vCPU-minutes."]}}